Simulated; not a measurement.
{"formula": "CsNa4Au3F12", "space_group": "Im-3", "property": "relaxed structure and formation energy", "method": {"name": "r²SCAN", "program": "dft", "known_error": "On oxides and halides in our tests, it missed measured formation enthalpies by 0.07 eV per atom and volumes by 1% on average. Its competing phases and elements may have used any of our builds. Put on one zero, their energies agreed within 0.13 meV per atom in nine of ten, but about one magnetic run in fifty ended in another state."}, "notes": ["A learned potential took the relaxation's first steps, and DFT finished it. No distortion of lower symmetry was looked for, except any that an order of spins or orbitals brings, so the crystal may be unstable against one.", "The values with spin–orbit coupling rest on a further run, with no atom moved and the spins started along c. All the others leave it out.", "The hull is built from a list of measured and predicted phases of these elements, in the same method. Most of those were relaxed by a learned potential and then loosely by DFT, which in a few left the potential's cell as it was.", "In our tests the cohesive energies of 22 transition metals missed by 0.4 eV per atom on average, and a compound carries its elements' errors in proportion.", "The states at the Fermi level are averaged over about 0.1 eV.", "The formation energy is relative to bcc Cs, bcc Na, fcc Au and F₂ molecules.", "Our list of phases has no other structure of this formula, so none was compared.", "Without a U, r²SCAN can turn an insulating oxide or halide with moments into a metal.", "r²SCAN can give a metal moments that are too large, or that the real one lacks, and can choose the wrong order."], "caution": "Some of these results are doubtful; see the notes after them.", "values": {"formation_energy_eV_per_atom": -2.083, "energy_above_hull_meV_per_atom": 60, "cohesive_energy_eV_per_atom": 3.37, "band_gap_eV": 0.0, "states_at_fermi_level_per_eV_per_atom": 0.76, "unenhanced_sommerfeld_coefficient_mJ_per_K2_per_mol_of_atoms": 1.8, "density_g_per_cm3": 5.83, "volume_Å3_per_atom": 14.88, "magnetic_order": "ferromagnetic", "kind_of_order_is_decided_in_this_method": false, "net_moment_μB_per_formula_unit": 2.0, "formation_energy_with_spin_orbit_eV_per_atom": -2.091, "band_gap_with_spin_orbit_eV": 0.0, "states_at_fermi_level_with_spin_orbit_per_eV_per_atom": 0.76, "dimensions_of_bonding": 3, "is_polar": false, "nearest_neighbours_Å": {"Au–F": 2.05, "Na–F": 2.3, "Cs–F": 3.07}, "neighbours": {"Cs": "12 F at 3.07 Å [CsF₁₂ icosahedron]", "Na": "6 F at 2.30 Å [NaF₆ octahedron, angles 87 to 93°]", "Au": "4 F at 2.05 Å [AuF₄ square]", "F": "1 Au at 2.05 Å, 2 Na at 2.30 Å and 1 Cs at 3.07 Å"}, "shortest_distances_of_other_pairs_Å": {"Cs–Na": 3.64, "Na–Au": 3.64}, "lowest_mixture_of_other_formulas": [{"formula": "NaAuF4", "space_group": "I4/mcm", "share_of_atoms": 0.4, "formation_energy_eV_per_atom": -1.915, "structure_is_from": "the Materials Project"}, {"formula": "CsAuF4", "space_group": "Immm", "share_of_atoms": 0.3, "formation_energy_eV_per_atom": -1.966, "structure_is_from": "the Materials Project"}, {"formula": "NaF", "space_group": "Fm-3m", "share_of_atoms": 0.267, "formation_energy_eV_per_atom": -2.951, "structure_is_from": "the Materials Project"}, {"formula": "Au", "share_of_atoms": 0.033}], "energy_above_that_mixture_meV_per_atom": 60}, "structure": {"cell": {"a": 8.411}, "sites": [["Cs", "2a", 0, 0, 0], ["Na", "8c", 0.25, 0.25, 0.25], ["Au", "6b", 0, 0.5, 0.5], ["F", "24g", 0, 0.1687, 0.3239]], "relaxed_in": "r²SCAN", "before_relaxation": {"source": "a calculated one from the Alexandria database", "space_group": "Im-3", "cell": {"a": 8.609}, "sites": [["Cs", "2a", 0, 0, 0], ["Na", "8c", 0.25, 0.25, 0.25], ["Au", "6b", 0, 0.5, 0.5], ["F", "24g", 0, 0.1657, 0.3237]]}}, "notes_on_the_results": {"notes": ["Through its 6 F, Na shares corners with 6 Na (Na–F–Na 133°) and 6 Au. Through its 4 F, Au shares corners with 8 Na. That count leaves out Cs.", "The magnetic order is undecided, since the lowest states are too close to rank with confidence.", "Any gap is under 0.05 eV. Its Fermi level lies less than 0.1 eV above a gap of about 1.8 eV, with 2 electrons between them for every 20 atoms, and less than 0.1 eV below a gap of about 1.0 eV, with 1 hole between them for every 20 atoms."]}, "run_times": {"relaxation_and_ground_state": ["The learned potential PET-MAD, first guess at the structure, which DFT may not use (20 atoms): 12 s on 4 vCPUs (AMD EPYC).", "r²SCAN single point, 4 runs (20 atoms): from 9 s (4×4×4 k-mesh, light settings) to 24 s (4×4×4 k-mesh, spin-polarised, light settings) on 4 vCPUs (Intel Xeon), summing to 66 s.", "r²SCAN single point, 6 runs (spin-polarised): from 6 s (40 atoms, 32 k-points, light settings) to 42 s (20 atoms, 8×8×8 k-mesh) on 16 vCPUs (Intel Xeon), summing to 2.3 min.", "r²SCAN relaxation (20 atoms, 5×5×5 k-mesh, spin-polarised, 6 steps): 13 s on 16 vCPUs (Intel Xeon).", "r²SCAN single point with band energies, 2 runs (20 atoms, 8×8×8 k-mesh, spin-polarised): 27 s (bands at 46 k-points) and 29 s (bands at 59 k-points) on 16 vCPUs (Intel Xeon).", "r²SCAN single point with density of states (20 atoms, 4×4×4 k-mesh, 8×8×8 k-mesh for the density of states, spin-polarised): 20 s on 16 vCPUs (Intel Xeon).", "r²SCAN+SOC single point with density of states (20 atoms, 4×4×4 k-mesh, 8×8×8 k-mesh for the density of states): 1.7 min on 16 vCPUs (Intel Xeon).", "Together these used 93 vCPU-minutes."]}}